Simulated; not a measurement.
{"title": "Electromigration barriers: the Si vacancy on CaSi2(0001)", "crystal": {"formula": "CaSi2", "structure": "space group R-3m", "space group": "R-3m (166)", "r²SCAN conventional cell's edges in Å, and its angles": [3.869, 3.869, 30.319, 90.0, 90.0, 120.0]}, "face": "An ideal cut, bare and relaxed, with no search for a reconstruction or segregation. It has Si outermost. Of this plane's 6 ideal cuts it's the lowest in r²SCAN, at the exact composition. Those cuts are all between whole layers. A face with only part of its top layer wasn't among them, and can be lower.", "method": "Plane-wave PAW DFT, in a periodic slab of 72 atoms, 10.9 Å thick, with its lowest layers held, about 15 Å of vacuum and a dipole correction, at the perfect crystal's lattice at 0 K, with no spin–orbit coupling or zero-point energy. The learned potential PET-MAD proposed the starting structures, and gives none of the values. Structures and vibrations are r²SCAN's, without spin, with 0.25 eV of Gaussian smearing and k-points about 0.18 Å⁻¹ apart. Energies are single points on an interpolated mesh that is twice as fine, extrapolated from 0.15 eV of smearing to none, each with a search for lower electronic and magnetic states at 0.31 Å⁻¹. PBEsol and RPBE take those structures, scaled to their own volumes of the crystal. The smooth cutoff's middle is 360 eV in r²SCAN and 360 eV in the others. The vibrations of form 2 were run separately, in 1 minute on an H100, and aren't among its listed runs.", "lab_check": "This method missed its lab check. The main method differed from 11 measured barriers of a metal's own adatom, on faces of Al, Cu, Ir, Rh and W, by 22% on average (9 too high), and gave no value for 1 more. Our limit for passing is 20%. Vacancies, formation energies and compounds' faces are unchecked.", "our_tests": "In r²SCAN, on pure metals, larger slabs moved 47 defects' easiest barriers on average by 5% of their mean size (0.29 eV at most, and 8 by over 10%), their formation energies by 10% (0.22 eV, and 22), and 39 activation energies by 4% (0.28 eV, and 7). Denser k-points moved barriers and activation energies by under 1% on average, and δD's prefactor by up to twofold. Compounds' faces weren't tested so. A search can miss a lower form or route. ", "about": "As this defect travels it carries 1 Si atom the other way. A migration barrier is the highest saddle of the lowest route found on which the defect advances without end, over the lowest form that has the same atoms, which needn't lie on that route. How much it carries depends on its number too, so the activation energy adds its formation energy, with atoms taken from or given to the bulk. That is an effective energy at 300 °C, with the chemical potentials that the bulk's single defects set at the exact composition. δD is its number per area in equilibrium, with its vibrations' entropy, times its diffusion coefficient and an atom's volume, on a terrace with no steps or thermal expansion. Neither δD nor the activation energy is given where it forms for under 0.15 eV in this slab, since a face with so cheap a defect wouldn't stay as it was cut. Rates are from classical harmonic transition-state theory, with the forms in equilibrium with each other, and are poor for barriers under about 0.15 eV. All methods use r²SCAN's vibrations of all the free atoms, in which any mode under 0.7 THz counts as that, but for a saddle's unstable one. Diffusion is that of a walk on the listed hops. A hop with no prefactor of its own takes that of r²SCAN's limiting one, and a form with no vibrations of its own takes the entropy of r²SCAN's lowest. The walk's count of parallel paths can be threefold off. The temperatures stand for a working chip, an accelerated test and the hottest step in making its wiring, at zero pressure. The current's force isn't calculated here. Lengths are in Å, volumes in Å³, charges in e and moments in μB. Directions have three indices. Bader charges are rough, and are left out where the program found their basins unstable.", "search": {"about": "The potential tried hops of near atoms of either element into an empty site, and of two in a chain where one alone fell back. The defect had to stay within about 5 Å across, with at most three further misplaced atoms or empty sites, and no deeper than 1.6 Å. That width left out its displaced neighbours. A second search, from another seed, went on from the first. It sought no saddle over 7 eV. r²SCAN screened the likely hops by single points, and refined the lowest routes by climbing-image elastic bands.", "on the potential": {"forms": 2, "elastic bands": 11}, "in r²SCAN": {"single points": 4, "relaxations": 2, "elastic bands": 1}}, "supercell": [[11.6073, 0.0, 0.0], [5.8036, 10.0522, 0.0], [0.0, 0.0, 26.0]], "top layers of the clean face, in r²SCAN": {"Si": {"mean Bader charge": -0.34}}, "forms, with energies over each method's lowest": [{"form": 1, "energy, eV": {"r²SCAN": 0.0, "PBEsol": 0.0, "RPBE": 0.0}, "in r²SCAN": {"parts": [{"part": "Si vacancy", "site's depth under the top": 0.0, "neighbours": {"Si": "3 at 2.13"}, "neighbours in the perfect cell": {"Si": "3 at 2.32"}}], "structure": {"elements, in order": "Si18Ca9Si35Ca9", "positions": [[0.0, 0.0, 6.5], [3.8691, 2.2338, 7.3118], [1.9345, 3.3507, 6.5], [5.8036, 5.5846, 7.3118], [3.8691, 6.7015, 6.5], [7.7382, 8.9353, 7.3118], [3.8691, 0.0, 6.5], [7.7382, 2.2338, 7.3118], [5.8036, 3.3507, 6.5], [9.6727, 5.5846, 7.3118], [7.7382, 6.7015, 6.5], [11.6073, 8.9353, 7.3118], [7.7382, 0.0, 6.5], [11.6073, 2.2338, 7.3118], [9.6727, 3.3507, 6.5], [13.5418, 5.5846, 7.3118], [11.6073, 6.7015, 6.5], [15.4764, 8.9353, 7.3118], [1.9345, 1.1169, 9.3338], [3.8691, 4.4676, 9.3338], [5.8036, 7.8184, 9.3338], [5.8036, 1.1169, 9.3338], [7.7382, 4.4676, 9.3338], [9.6727, 7.8184, 9.3338], [9.6727, 1.1169, 9.3338], [11.6073, 4.4676, 9.3338], [13.5418, 7.8184, 9.3338], [-0.005, -0.003, 11.49], [1.9345, 1.117, 12.4405], [3.6824, 2.1256, 16.6885], [1.9345, 3.3567, 11.4899], [3.876, 4.4734, 12.4528], [5.7593, 5.61, 17.0936], [3.8567, 4.3642, 17.1296], [3.8659, 6.7034, 11.4948], [5.8023, 7.8094, 12.4531], [7.7374, 9.1502, 16.6881], [5.887, 7.88, 17.1336], [3.8742, -0.0028, 11.4899], [5.8121, 1.1201, 12.453], [7.7376, 2.1826, 17.0905], [5.7073, 1.1588, 17.134], [5.8064, 3.3522, 11.4964], [7.7382, 4.4676, 12.4489], [9.717, 5.61, 17.0861], [7.7372, 4.4674, 16.8533], [7.7381, 6.6983, 11.4962], [9.674, 7.8095, 12.4527], [11.6205, 8.928, 16.7526], [9.5883, 7.8807, 17.132], [7.738, -0.0038, 11.4947], [9.6644, 1.1201, 12.4528], [11.7933, 2.127, 16.6878], [9.7682, 1.1581, 17.1319], [9.67, 3.3523, 11.496], [11.6002, 4.4732, 12.453], [13.5407, 5.6004, 16.7532], [11.6187, 4.3636, 17.1365], [11.6104, 6.7032, 11.4945], [13.5416, 7.8183, 12.4711], [15.4624, 8.9268, 16.7538], [13.5411, 7.8184, 17.5224], [0.0008, 0.0014, 14.5718], [1.9343, 3.3495, 14.5716], [3.8734, 6.6988, 14.618], [3.8672, -0.0001, 14.5714], [5.7953, 3.3463, 14.6247], [7.7382, 6.711, 14.6251], [7.7388, 0.0052, 14.6178], [9.6807, 3.3456, 14.6253], [11.6023, 6.699, 14.6174]]}}}, {"form": 2, "energy, eV": {"r²SCAN": 0.21, "PBEsol": 0.12, "RPBE": 0.17}, "in r²SCAN": {"parts": [{"part": "Si vacancy", "site's depth under the top": 0.6}], "other atoms far off any site, with that distance": [["Si", 0.69], ["Si", 0.68], ["Si", 0.68]], "its vibrations' entropy over form 1's, in k": 0.0, "its share of these defects at 300 °C": 0.01}}], "hops, with energies likewise": [{"hop": 1, "from form": 2, "to form": 1, "moves": ["Si goes 1.73 Å, from Si's site to Si's site"], "saddle, eV": {"r²SCAN": 0.41, "PBEsol": 0.03, "RPBE": 0.33}, "r²SCAN Vineyard prefactor from form 1, THz": 77.0}], "directions": {"in any direction": {"the hops in one period of r²SCAN's route, each in some orientation and sense": [1, 1], "limiting hop": {"r²SCAN": 1, "PBEsol": 1, "RPBE": 1}, "migration barrier, eV": {"r²SCAN": 0.41, "PBEsol": 0.03, "RPBE": 0.33, "spread": "0.38 eV, or 149% of their mean size"}, "activation energy, with its formation, eV": {"r²SCAN": 1.49, "PBEsol": 1.17, "RPBE": 1.4, "spread": "0.32 eV, or 24% of their mean size"}, "rates": {"r²SCAN unstable mode, i THz": 3.9, "r²SCAN Vineyard prefactor from form 1, in the fixed cell, THz": 77.0, "log10 of the passages over one such saddle each way, per second, over the number of defects in the lowest form": {"100 °C": {"r²SCAN": 8.3, "PBEsol": 13.5, "RPBE": 9.5, "spread": 5.2}, "300 °C": {"r²SCAN": 10.3, "PBEsol": 13.6, "RPBE": 11.0, "spread": 3.3}, "400 °C": {"r²SCAN": 10.8, "PBEsol": 13.7, "RPBE": 11.4, "spread": 2.9}}}, "log10 of the defect's own diffusion coefficient at 300 °C, in cm²/s": {"r²SCAN": -4.9, "PBEsol": -1.5, "RPBE": -4.1}, "log10 of δD, in cm³/s": {"100 °C": {"r²SCAN": -28.1, "PBEsol": -23.6, "RPBE": -26.7, "spread": 4.5}, "300 °C": {"r²SCAN": -21.0, "PBEsol": -18.1, "RPBE": -20.2, "spread": 2.9}, "400 °C": {"r²SCAN": -19.1, "PBEsol": -16.5, "RPBE": -18.3, "spread": 2.6}}, "limiting saddle, in r²SCAN": {"moving atoms": [{"element": "Si", "off the straight line": 0.17, "neighbours": {"Si": "2 at 2.61, 2 at 2.65", "Ca": "2 at 3.06"}}], "structure": {"elements, in order": "Si18Ca9Si35Ca9", "positions": [[0.0, 0.0, 6.5], [3.8691, 2.2338, 7.3118], [1.9345, 3.3507, 6.5], [5.8036, 5.5846, 7.3118], [3.8691, 6.7015, 6.5], [7.7382, 8.9353, 7.3118], [3.8691, 0.0, 6.5], [7.7382, 2.2338, 7.3118], [5.8036, 3.3507, 6.5], [9.6727, 5.5846, 7.3118], [7.7382, 6.7015, 6.5], [11.6073, 8.9353, 7.3118], [7.7382, 0.0, 6.5], [11.6073, 2.2338, 7.3118], [9.6727, 3.3507, 6.5], [13.5418, 5.5846, 7.3118], [11.6073, 6.7015, 6.5], [15.4764, 8.9353, 7.3118], [1.9345, 1.1169, 9.3338], [3.8691, 4.4676, 9.3338], [5.8036, 7.8184, 9.3338], [5.8036, 1.1169, 9.3338], [7.7382, 4.4676, 9.3338], [9.6727, 7.8184, 9.3338], [9.6727, 1.1169, 9.3338], [11.6073, 4.4676, 9.3338], [13.5418, 7.8184, 9.3338], [-0.0042, -0.0023, 11.4915], [1.9358, 1.1176, 12.4284], [2.8495, 1.6448, 16.889], [1.9292, 3.3576, 11.4751], [3.8729, 4.472, 12.4312], [5.6811, 5.5548, 16.9457], [3.8054, 4.1165, 16.8886], [3.8694, 6.7097, 11.5001], [5.8065, 7.8192, 12.4651], [7.8112, 9.2235, 16.8462], [5.9268, 7.8617, 17.1587], [3.8724, -0.008, 11.475], [5.8092, 1.1181, 12.4311], [7.6507, 2.143, 16.9454], [5.4672, 1.2373, 16.8896], [5.8117, 3.3555, 11.4881], [7.7377, 4.4675, 12.4796], [9.6574, 5.5757, 16.868], [7.6739, 4.4308, 17.1222], [7.7346, 6.6944, 11.5043], [9.6714, 7.8072, 12.4547], [11.6191, 8.992, 16.8817], [9.6403, 7.8626, 17.139], [7.7454, -0.0038, 11.5001], [9.6747, 1.119, 12.4652], [11.8925, 2.1532, 16.8454], [9.7713, 1.2023, 17.1603], [9.6648, 3.3513, 11.5044], [11.5968, 4.472, 12.4549], [13.5967, 5.5665, 16.8817], [11.6293, 4.4176, 17.1403], [11.6096, 6.7027, 11.4981], [13.5401, 7.8175, 12.4748], [15.5297, 8.9665, 16.8472], [13.5686, 7.8339, 17.2988], [0.0334, 0.0194, 14.598], [1.9277, 3.3757, 14.5338], [3.8798, 6.6907, 14.621], [3.8875, -0.0183, 14.5336], [5.7761, 3.3348, 14.6002], [7.7275, 6.7219, 14.6447], [7.7341, 0.0149, 14.6211], [9.685, 3.3312, 14.6451], [11.6088, 6.7023, 14.6267]]}}}}, "for reference, copper's vacancy on (111), calculated alike": {"migration barrier, eV": {"r²SCAN": 0.74, "PBEsol": 0.75, "RPBE": 0.63}, "activation energy, with its formation, eV": {"r²SCAN": 1.61, "PBEsol": 1.68, "RPBE": 1.35}}, "doubts": ["Some of these results are doubtful; see the notes after them."], "notes_on_the_results": {"doubts": ["In r²SCAN the Ca adatom on (0001) forms for under 0.15 eV, so in equilibrium this face wouldn't stay as it was cut."]}, "run_times": ["r²SCAN relaxation of the crystal, and its stresses in each functional, in the DFT code (6 atoms): 189 s on 16 vCPUs (AMD EPYC).", "r²SCAN relaxation of the clean face in the DFT code (8 atoms): 11 s on 16 vCPUs (Intel Xeon).", "r²SCAN relaxation, 3 runs (71 to 72 atoms): 10 to 14 s each on one H100.", "r²SCAN single point, with a search for lower electronic states, in the DFT code, 4 runs (71 to 72 atoms): 27 to 46 s each on one H100.", "PBEsol single point, with a search for lower electronic states, in the DFT code, 4 runs (71 to 72 atoms): 13 to 33 s each on one H100.", "RPBE single point, with a search for lower electronic states, in the DFT code, 4 runs (71 to 72 atoms): 21 to 51 s each on one H100.", "r²SCAN vibrations in the DFT code, 2 runs (71 to 72 atoms): 29 to 66 s each on one H100.", "search for forms and paths on a learned potential, 2 runs (71 atoms): 77 to 154 s each on 16 vCPUs (Intel Xeon).", "r²SCAN single points on proposed structures in the DFT code (71 atoms): 12 s on one H100.", "r²SCAN climbing-image elastic band in the DFT code (71 atoms): 22 s on one H100.", "r²SCAN vibrations, for some of the atoms, in the DFT code, 2 runs (71 atoms): 74 to 82 s each on one H100."]}